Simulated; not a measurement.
{"formula": "C14H14FeO7", "space_group": "P2_1", "property": "band gap", "method": {"name": "HSE06, without phonons or spin–orbit coupling, but for the values that name the coupling", "program": "dft", "known_error": "In our tests on crystals of molecules or rare-gas atoms, HSE06's gap was 2 to 4.6 eV narrower than our G₀W₀'s and 3.8 narrower than one measured band gap, though 0.3 above one edge of absorption."}, "notes": ["If this gap lies between the filled and the empty d levels of Fe, HSE06 may overstate it, since in pyrite it sets such levels over 1 eV farther apart than GW does (Zhang and Jiang, 2021, Front. Chem. 9, 747972).", "Coordinates of k are in the reciprocal axes of the conventional cell."], "structure": {"cell": {"a": 9.948, "b": 7.056, "c": 10.472, "beta": 110.22}, "sites": [["Fe", "2a", 0.1367, 0.0055, 0.3119], ["H", "2a", 0.2198, 0.1157, 0.0943], ["H", "2a", 0.1861, 0.7735, 0.0506], ["H", "2a", 0.2063, 0.5205, 0.6916], ["H", "2a", 0.2127, 0.5673, 0.2323], ["H", "2a", 0.2886, 0.7146, 0.801], ["H", "2a", 0.288, 0.4644, 0.0372], ["H", "2a", 0.3221, 0.0005, 0.7496], ["H", "2a", 0.3299, 0.2421, 0.7101], ["H", "2a", 0.3408, 0.1722, 0.8773], ["H", "2a", 0.3678, 0.2354, 0.328], ["H", "2a", 0.3959, 0.543, 0.7541], ["H", "2a", 0.4019, 1.0098, 0.5239], ["H", "2a", 0.4442, 0.3278, 0.1157], ["H", "2a", 0.4361, 0.4795, 0.9795], ["C", "2a", 0.0016, 0.8576, 0.2063], ["C", "2a", 0.0544, 0.2231, 0.2483], ["C", "2a", 0.088, 0.0332, 0.4592], ["C", "2a", 0.2527, 0.0163, 0.1785], ["C", "2a", 0.2753, 0.8167, 0.1414], ["C", "2a", 0.2815, 0.65, 0.4931], ["C", "2a", 0.2862, 0.781, 0.3842], ["C", "2a", 0.2934, 0.6794, 0.2604], ["C", "2a", 0.295, 0.6209, 0.7207], ["C", "2a", 0.3343, 0.0884, 0.3098], ["C", "2a", 0.3511, 0.9643, 0.4195], ["C", "2a", 0.3705, 0.1358, 0.7896], ["C", "2a", 0.4047, 0.4645, 0.0688], ["C", "2a", 0.4691, 0.623, 0.1694], ["O", "2a", -0.0024, 0.3603, 0.2], ["O", "2a", 0.0502, 0.0597, 0.5494], ["O", "2a", 0.0854, 0.2637, 0.867], ["O", "2a", 0.2752, 0.4787, 0.4822], ["O", "2a", 0.2877, 0.7412, 0.608], ["O", "2a", 0.4072, 0.8015, 0.1152], ["O", "2a", 0.4327, 0.5987, 0.2886]], "relaxed_in": "r²SCAN+rVV10", "starting_structure": "a measured one from the Crystallography Open Database"}, "values": {"band_gap_eV": 4.62, "gap_type": "direct", "valence_top_at": "zone-boundary point k = (0, 0.5, 0)", "conduction_bottom_at": "zone-boundary point k = (0, 0.5, 0)", "least_direct_gap_eV": 4.62, "band_gap_with_spin_orbit_eV": 4.62}, "ground_state": {"method": "r²SCAN+rVV10", "program": "dft", "energy_above_hull_meV_per_atom": 257, "band_gap_eV": 3.52, "magnetic_order": "none"}, "notes_on_the_results": {"notes": ["The valence bands are as high at the zone-boundary point k = (0, 0.5, 0.5), to within 0.01 eV.", "Spin–orbit coupling doesn't change the gap in r²SCAN on this structure, and so is taken not to change HSE06's.", "The remaining notes are on the crystal's structure and ground state.", "Its volume ends 6% smaller than in the measured structure from which it began. The calculation leaves out thermal and zero-point expansion."]}, "run_times": {"this_property": ["HSE06 single point with band energies (72 atoms, 12 k-points, bands at 7 k-points): 79 s on 32 vCPUs (Intel Xeon).", "r²SCAN single point, 2 runs (72 atoms): 15 s (18 k-points) and 42 s (60 k-points) on 16 vCPUs (Intel Xeon).", "r²SCAN single point with band energies, 2 runs (72 atoms, 18 k-points): 59 s (bands at 36 k-points) and 82 s (bands at 52 k-points) on 16 vCPUs (Intel Xeon).", "r²SCAN+SOC single point with band energies (72 atoms, 18 k-points, with a search for the band edges over many further k-points): 6.5 min on 16 vCPUs (Intel Xeon).", "Together these used 3.3 vCPU-hours.", "Of these, the runs added for a study of the band edges with spin–orbit coupling (methods run: r²SCAN, r²SCAN+SOC) used 2.6 vCPU-hours.", "A calculation may also rest on runs that weren't added for it."]}}